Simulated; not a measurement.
{"formula": "BiCu3O2(SeO3)2Cl", "space_group": "Pmmn", "property": "the electronic and static permittivities, Born charges and optical vibrations at Γ", "method": {"name": "the dielectric response, starting from the crystal as relaxed in r²SCAN+U+rVV10 (U = 3 eV on Cu)", "program": "our DFT code", "run_in": "r²SCAN+U+rVV10, with HSE06's ε∞", "by_quantity": ["birefringence: HSE06, on the structure from r²SCAN+U+rVV10, of the electrons alone, at long wavelengths; in size", "electronic permittivity: HSE06, on the structure from r²SCAN+U+rVV10", "refractive index: HSE06, on the structure from r²SCAN+U+rVV10, of the electrons alone, at long wavelengths"], "in_general": "Perturbation theory gives the electronic permittivity and, except in most magnets, the Born charges. Where it can't take the ground state's functional, another stands in. Harmonic vibrations give the ions' part. Against measurements, r²SCAN's electronic permittivity was typically 5% off (HSE06's 2%), at worst 31% high or 66% low, and the top frequency 3%. Across 120 crystals, r²SCAN's static permittivity was typically 4% off below 20, and 21% above. Our DFT code gives the electrons' response and force constants. A repeat uses VASP. Our own scripts take slopes where runs give only forces or Berry phases, impose symmetry and sum rules, find the modes, and apply Gonze and Lee's formulas."}, "caution": "Some of these results are doubtful; see the notes after them.", "structure": {"origin_choice": 2, "cell": {"a": 6.304, "b": 9.631, "c": 7.202}, "sites": [["Bi", "2a", 0.25, 0.25, 0.2463], ["Cu", "2a", 0.25, 0.25, 0.7924], ["Cu", "4c", 0, 0, 0], ["Se", "4e", 0.25, 0.5565, 0.6051], ["Cl", "2b", 0.25, 0.75, 0.1412], ["O", "4e", 0.25, 0.1135, 0.9903], ["O", "4e", 0.25, 0.1181, 0.5857], ["O", "8g", 0.0393, 0.5825, 0.7512]], "relaxed_in": "r²SCAN+U+rVV10 (U = 3 eV on Cu)", "starting_structure": "a measured one from the Crystallography Open Database"}, "values": {"electronic_permittivity": "3.98 (in HSE06, on the structure from r²SCAN+U+rVV10)", "static_permittivity": null, "refractive_index": "1.995 (in HSE06, on the structure from r²SCAN+U+rVV10)", "birefringence": "0.088 (in HSE06, on the structure from r²SCAN+U+rVV10)", "lowest_optical_vibration_at_Γ_in_cm⁻¹": "-24 (in r²SCAN+U+rVV10)", "highest_vibration_at_Γ_without_the_longitudinal_shift_in_cm⁻¹": "846 (in r²SCAN+U+rVV10)", "highest_vibration_at_Γ_with_the_longitudinal_shift_in_cm⁻¹": 847}, "notes_on_the_results": {"notes": ["Our DFT code calculated the vibrations at Γ and the Born charges in r²SCAN+U+rVV10, from the forces and the Berry phases with atoms moved, for the relaxed crystal, in its magnetic order. Perturbation theory here doesn't take that functional with spin, so the electronic permittivity is HSE06's, on the same structure. The field's k-mesh was a little too coarse. So the response is corrected by half of the change that PBEsol+U shows from that mesh to a converged one, since HSE06's electronic permittivity changed by about that share in our tests. Uncorrected, its mean is 3.95. In our tests HSE06's electronic permittivity was 5% below the measured one in MnO, and 7 to 25% below PBEsol+U's in four oxides.", "Electronic permittivity ε∞, with the ions held: 4.10 along a, 4.10 along b and 3.75 along c, with a mean of 3.98. Well below the gap and above the vibrations, the mean gives a refractive index of 1.995, and the birefringence is 0.088. Light that passes straight through the layers has indices of 2.024 and 2.024, which differ by 0.000.", "Born charges in e, as means over directions, with their range over an element's sites: Bi +4.94, Cu +1.89, Se +2.82, Cl −1.45, O −1.88 to −1.80.", "The static permittivity is too unsure to count as a result. A vibration at Γ is imaginary, at 24i cm⁻¹, so in r²SCAN+U+rVV10 the crystal would distort, unless zero-point motion or heat holds it. The ions' response holds only at a minimum. Moving the atoms along the vibration at 24i cm⁻¹ would lower the space group to Pmn2_1. From the electrons and the real vibrations alone, the static permittivity would be 11.4 along a, 434 along b and 8.44 along c, with a mean of 151.", "Optical vibrations at Γ, without the longitudinal shift, run from 24i to 846 cm⁻¹, and number 87. The lowest one's kinetic energy is 70% Cl and 29% Cu, and the highest one's 89% O and 11% Se. With the field that a long polar wave brings, the highest frequency in any direction is 847 cm⁻¹.", "By site, the lowest vibration's kinetic energy is 70% Cl and 19% Cu2.", "For comparison, the crystal was relaxed again and calculated wholly in PBEsol, with a U of 7 eV on Cu, without dispersion forces. Its volume there is 1.2% larger. That gives a mean electronic permittivity of 4.87 and no firm static one, with the lowest vibration at 69i cm⁻¹."], "on_the_method": {"caveats": ["The static permittivity is too unsure to count as a result. A vibration at Γ is imaginary, at 24i cm⁻¹, so in r²SCAN+U+rVV10 the crystal would distort, unless zero-point motion or heat holds it.", "Our DFT code calculated the vibrations at Γ and the Born charges in r²SCAN+U+rVV10, from the forces and the Berry phases with atoms moved, for the relaxed crystal, in its magnetic order. Perturbation theory here doesn't take that functional with spin, so the electronic permittivity is HSE06's, on the same structure. The field's k-mesh was a little too coarse. So the response is corrected by half of the change that PBEsol+U shows from that mesh to a converged one, since HSE06's electronic permittivity changed by about that share in our tests. Uncorrected, its mean is 3.95. In our tests HSE06's electronic permittivity was 5% below the measured one in MnO, and 7 to 25% below PBEsol+U's in four oxides."]}}, "run_times": {"this_calculation": ["Our DFT code, r²SCAN+U+rVV10 finite-difference Γ-point phonons with their ground state (30 atoms, 36 k-points, spin-polarised): 73 min on 16 vCPUs (Intel Xeon).", "Our DFT code, r²SCAN+U+rVV10 single point with Berry-phase polarisation, 31 runs (30 atoms, 60 k-points, spin-polarised): 2.2 to 9.4 min each on 16 vCPUs, summing to 2.4 h.", "Our DFT code, HSE06 single point (30 atoms, 12 k-points, spin-polarised): 4.2 min on 16 vCPUs (AMD EPYC).", "Our DFT code, HSE06 DFPT permittivity and Born charges with their ground state (30 atoms, 12 k-points, spin-polarised): 22 min on 32 vCPUs (AMD EPYC).", "Our DFT code, PBEsol+U single point, 2 runs (30 atoms, 24 k-points, spin-polarised): 22 to 26 s each on 4 vCPUs (Intel Xeon).", "Our DFT code, PBEsol+U single point (30 atoms, 90 k-points, spin-polarised): 25 s on 16 vCPUs (Intel Xeon).", "Our DFT code, PBEsol+U search for the lowest filling of the orbitals (30 atoms, 8 k-points, spin-polarised, light settings): 1.8 min on 4 vCPUs (Intel Xeon).", "Our DFT code, PBEsol+U single point with band energies, 6 runs (30 atoms, 90 k-points, spin-polarised): from 15 s (bands at 7 k-points) to 34 s (bands at 8 k-points) on 16 vCPUs, summing to 2.7 min.", "Our DFT code, PBEsol+U DFPT permittivity and Born charges with their ground state, 2 runs (30 atoms, spin-polarised): 3.4 min (12 k-points) and 8.1 min (36 k-points, 144-point k-mesh for the field's response in a reduced basis) on 16 vCPUs.", "Our DFT code, PBEsol+U relaxation, 2 runs (30 atoms, spin-polarised): 18 s (90 k-points, 2 steps) and 28 s (24 k-points, 8 steps) on 16 vCPUs (AMD EPYC).", "Our DFT code, PBEsol+U DFPT Γ-point phonons, permittivity and Born charges with their ground state (30 atoms, 36 k-points, 144-point k-mesh for the field's response in a reduced basis, spin-polarised): 56 min on 16 vCPUs (Intel Xeon).", "Together these used 90 vCPU-hours."]}}